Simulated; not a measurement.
{"material": "amorphous SiO₂/largely crystalline HfO₂ with an oxide layer of 75% Ge and 25% Be", "family": "dipole layers between amorphous silica and largely crystalline hafnia", "design": {"dopant": "Ge", "codopant": "Be", "share": 25}, "added_cations_1e14_per_cm2": {"Be": 1.81, "Ge": 5.44}, "method": "Learned potentials made this structure. NEP89 quenched the two films, and PET-MAD relaxed them, and then, with every mass set to 25 u, melted the middle of the stack at 5000 K, held it at 3200 K for 4.5 ps, cooled it to 1400 K in 9 ps and then to 100 K, and relaxed it. r²SCAN at 500 eV (PAW, Γ point, dipole correction) then relaxed it for up to 12 steps, towards 0.12 eV/Å. Atoms tagged 0 stayed where the potentials put them, and those tagged 2 moved as one body. The undoped stacks' and crystalline oxides' values were calculated beforehand in the DFT code, with the same PAW files. A threshold shift is the vacuum step of a blank, which is the same stack with a layer of HfO₂, less this stack's.", "check_against_measurements": "This method missed its check: for six elements, differences between mean shifts were 0.32 V off, where 0.25 was allowed and predicting no change gives 0.44. That supports a large change's direction, and not its size. The other quantities are unchecked. No measured shift was compared for Be. No measured shift was compared for Ge.", "limits": "There is no silicon channel, gate metal or fixed charge, and the layer was put at the interface by hand. The potentials have no explicit long-range electrostatics. PET-MAD's energies favour large dipoles more than r²SCAN's do, so it probably exaggerates differences between layers. The slab's free faces can set its gap. The melt's height is fixed by an assumed volume for each oxide, which the added thickness mostly repeats.", "note": "This is one small glass. Its step scatters from glass to glass by 0.6 to 1.2 V, depending on the layer, so only the mean of many is a prediction. A state's shares are as the DFT code divides it among the atoms, and another division would give other shares.", "zero_of_the_shifts": "The blank only adds HfO₂ to HfO₂, which should shift nothing, yet its vacuum step lies 0.26 ± 0.05 V from that of the stack with no layer, for an unknown cause. So the zero of these shifts is unsure by about that much, and those from the blank were mostly more negative than the measured ones. This layer's mean shift is negative from the blank and positive from the stack with no layer, so the calculation doesn't show which way it moves a threshold.", "threshold_shift_of_all_cells_V": {"mean": -0.013, "standard_error": 0.083, "cells": 125, "mean_from_the_stack_with_no_layer": 0.26}, "r2SCAN": {"vacuum_step_hafnia_less_silica_eV": -0.607, "slab_gap_eV": 3.71, "highest_filled_state_shares": {"Si": 0.0, "O": 0.95, "Hf": 0.05, "Ge": 0.0, "Be": 0.0}, "lowest_empty_state_shares": {"Si": 0.03, "O": 0.58, "Hf": 0.18, "Ge": 0.2, "Be": 0.01}, "threshold_shift_V": -1.234, "largest_force_left_eV_per_angstrom": 0.092, "dopants": {"Be": {"effective_coordination_number": 2.87, "oxygen_bond_angstrom": 1.541, "share_of_its_oxygens_on_Si": 0.83, "share_of_its_oxygens_on_Hf": 0.5}, "Ge": {"effective_coordination_number": 4.19, "oxygen_bond_angstrom": 1.776, "share_of_its_oxygens_on_Si": 0.14, "share_of_its_oxygens_on_Hf": 0.67}}, "Si_O_Si_bridges": 43, "oxygens_on_one_Si": 10, "O_O_bonds": 0}, "structure_from_the_learned_potentials": {"cell_angstrom": [10.5, 10.5, 29.0], "elements": "Si O O O O Si Si O O O Si O Si O O Si Si O Si Si O O O O O O O Si O O Si O O O O O O O Si O Si Si O O Si O Si O O O O Si O O O O Si O O O Si O O Si O O Si O O Si Si Si O O O O Hf O O Hf Hf O O O O O Hf O O O O O Hf O O O Hf O O O O O O Hf O O Hf Hf Hf O O O O O Hf O O Hf Hf Hf O O Hf O O Hf O O O O Hf Hf O O Hf O Hf O Hf Hf O Hf Hf O O O O O O Ge Be O O Ge O O O Be O Ge O Ge Ge Ge O O", "tags": "1111101001001000110101010100110100111100100110101001001000011110010110111121112112111211121211222122111121221212211111122222212121221122221222221111111111111111111111", "positions_angstrom": [[9.824, 2.805, 15.717], [6.993, 9.294, 12.177], [2.995, 8.485, 11.024], [0.094, 1.258, 13.076], [2.019, 7.974, 17.697], [1.683, 9.349, 6.027], [9.167, 6.826, 9.688], [3.358, 4.165, 8.623], [4.925, 0.256, 5.784], [8.465, 8.139, 10.306], [9.61, 0.079, 6.211], [5.833, 0.377, 8.251], [3.734, 1.974, 11.421], [0.012, 7.313, 8.903], [5.95, 8.423, 5.455], [5.747, 9.278, 8.521], [8.242, 1.92, 10.124], [8.458, 10.142, 17.787], [7.364, 8.308, 6.299], [6.595, 2.513, 12.314], [2.105, 6.207, 7.87], [0.787, 4.625, 12.558], [8.967, 1.576, 6.033], [9.273, 3.248, 14.107], [4.511, 8.769, 7.576], [5.527, 9.204, 10.127], [7.072, 8.589, 7.882], [4.584, 9.181, 5.982], [8.375, 0.281, 10.372], [2.947, 3.35, 11.683], [1.116, 0.447, 8.332], [6.82, 3.833, 13.19], [8.209, 4.13, 6.723], [3.106, 8.949, 5.304], [0.557, 7.205, 11.945], [3.038, 5.973, 12.358], [6.864, 2.558, 10.697], [1.296, 9.541, 12.622], [8.014, 2.541, 6.955], [8.266, 6.064, 8.624], [8.375, 9.43, 11.235], [0.682, 6.831, 7.498], [0.907, 7.991, 6.42], [9.302, 9.242, 12.559], [5.469, 8.895, 11.724], [1.533, 2.036, 8.317], [9.337, 2.137, 12.766], [8.243, 2.182, 8.527], [1.452, 5.303, 10.217], [2.145, 10.183, 7.339], [6.48, 2.259, 6.547], [2.105, 9.854, 11.246], [10.131, 0.107, 7.769], [10.202, 5.732, 6.842], [7.801, 1.489, 12.874], [7.892, 6.78, 6.13], [8.597, 5.654, 7.074], [3.987, 2.076, 7.357], [8.492, 9.428, 5.892], [9.424, 5.664, 10.796], [2.412, 4.495, 12.67], [3.856, 6.342, 9.872], [9.376, 2.569, 11.16], [5.31, 1.259, 6.988], [0.48, 10.253, 5.333], [3.832, 1.912, 9.82], [3.064, 2.584, 8.555], [1.312, 10.292, 9.861], [5.183, 7.32, 11.869], [2.675, 5.5, 9.19], [3.682, 7.016, 11.32], [0.414, 5.724, 11.421], [0.233, 0.091, 20.005], [6.787, 7.805, 15.478], [1.959, 9.289, 21.882], [8.973, 7.486, 14.561], [7.313, 4.158, 17.562], [1.368, 2.97, 18.835], [8.957, 9.289, 21.881], [8.904, 9.535, 19.559], [1.717, 6.965, 19.558], [3.709, 8.962, 23.695], [5.446, 10.453, 17.844], [10.337, 7.899, 19.544], [4.073, 8.823, 15.734], [1.954, 1.316, 21.681], [3.474, 4.074, 18.53], [0.23, 5.386, 19.996], [3.745, 5.421, 20.036], [5.458, 4.037, 21.881], [7.207, 0.124, 20.111], [8.959, 4.04, 21.884], [5.476, 6.516, 19.511], [0.314, 1.567, 15.706], [3.708, 1.27, 23.635], [0.207, 6.522, 23.646], [3.71, 10.401, 22.164], [1.792, 5.416, 18.15], [7.208, 6.52, 23.64], [1.959, 4.04, 21.88], [8.582, 10.495, 15.27], [6.58, 2.293, 18.136], [3.767, 10.477, 19.986], [3.706, 9.269, 18.196], [0.211, 3.711, 23.694], [3.074, 0.644, 14.663], [5.458, 7.816, 23.271], [0.207, 10.403, 22.166], [7.867, 9.145, 14.209], [7.207, 3.711, 23.696], [9.06, 4.324, 18.562], [0.207, 8.964, 23.694], [8.956, 1.317, 21.684], [7.124, 5.364, 20.055], [5.536, 1.142, 19.506], [7.817, 4.962, 15.559], [3.866, 2.382, 19.4], [8.855, 6.377, 19.485], [1.139, 0.246, 14.485], [8.957, 7.817, 23.272], [8.959, 6.568, 21.687], [3.709, 6.52, 23.643], [5.457, 2.565, 23.27], [5.456, 1.316, 21.685], [0.208, 1.27, 23.637], [1.934, 1.131, 19.484], [7.206, 8.962, 23.695], [3.564, 7.894, 19.7], [5.456, 6.564, 21.687], [7.666, 6.293, 17.622], [8.958, 2.565, 23.27], [1.957, 7.818, 23.275], [8.333, 2.526, 16.407], [7.608, 7.956, 19.66], [0.208, 5.155, 22.172], [5.459, 9.287, 21.879], [3.709, 5.154, 22.17], [7.209, 1.269, 23.642], [7.262, 0.698, 16.734], [7.208, 5.152, 22.169], [1.957, 6.568, 21.69], [1.958, 2.565, 23.267], [7.209, 10.403, 22.168], [3.708, 3.711, 23.695], [2.924, 0.64, 11.756], [5.088, 7.586, 17.768], [2.333, 0.158, 17.858], [4.667, 5.97, 15.321], [5.078, 1.927, 12.351], [3.11, 5.114, 15.47], [7.868, 4.13, 14.225], [5.415, 4.849, 18.18], [2.871, 4.055, 14.122], [5.176, 7.448, 16.04], [3.361, 3.857, 16.607], [4.634, 9.556, 12.932], [10.016, 6.846, 16.916], [0.195, 8.475, 12.582], [1.877, 6.349, 15.343], [0.349, 4.293, 18.272], [0.829, 8.979, 15.303], [4.464, 10.153, 14.578], [1.03, 7.566, 16.286], [8.417, 6.644, 16.01], [6.117, 0.034, 15.016], [0.064, 4.021, 16.483]]}, "structure_after_r2SCAN": {"cell_angstrom": [10.5, 10.5, 29.0], "elements": "Si O O O O Si Si O O O Si O Si O O Si Si O Si Si O O O O O O O Si O O Si O O O O O O O Si O Si Si O O Si O Si O O O O Si O O O O Si O O O Si O O Si O O Si O O Si Si Si O O O O Hf O O Hf Hf O O O O O Hf O O O O O Hf O O O Hf O O O O O O Hf O O Hf Hf Hf O O O O O Hf O O Hf Hf Hf O O Hf O O Hf O O O O Hf Hf O O Hf O Hf O Hf Hf O Hf Hf O O O O O O Ge Be O O Ge O O O Be O Ge O Ge Ge Ge O O", "tags": "1111101001001000110101010100110100111100100110101001001000011110010110111121112112111211121211222122111121221212211111122222212121221122221222221111111111111111111111", "positions_angstrom": [[9.838, 2.896, 15.67], [7.002, 9.312, 12.146], [2.993, 8.538, 11.011], [0.091, 1.295, 13.054], [2.031, 8.06, 17.638], [1.683, 9.349, 6.027], [9.16, 6.838, 9.685], [3.358, 4.165, 8.623], [4.925, 0.256, 5.784], [8.455, 8.158, 10.279], [9.61, 0.079, 6.211], [5.833, 0.377, 8.251], [3.721, 2.023, 11.422], [0.012, 7.313, 8.903], [5.95, 8.423, 5.455], [5.747, 9.278, 8.521], [8.233, 1.936, 10.12], [8.514, 10.28, 17.738], [7.364, 8.308, 6.299], [6.589, 2.563, 12.298], [2.105, 6.207, 7.87], [0.783, 4.672, 12.549], [8.967, 1.576, 6.033], [9.282, 3.311, 14.058], [4.511, 8.769, 7.576], [5.52, 9.208, 10.115], [7.072, 8.589, 7.882], [4.584, 9.181, 5.982], [8.361, 0.3, 10.354], [2.939, 3.408, 11.655], [1.116, 0.447, 8.332], [6.832, 3.896, 13.144], [8.209, 4.13, 6.723], [3.106, 8.949, 5.304], [0.56, 7.252, 11.898], [3.017, 6.028, 12.344], [6.855, 2.578, 10.681], [1.304, 9.571, 12.631], [8.014, 2.541, 6.955], [8.266, 6.064, 8.624], [8.38, 9.448, 11.21], [0.682, 6.831, 7.498], [0.907, 7.991, 6.42], [9.32, 9.28, 12.519], [5.474, 8.928, 11.713], [1.533, 2.036, 8.317], [9.335, 2.178, 12.747], [8.243, 2.182, 8.527], [1.437, 5.306, 10.2], [2.145, 10.183, 7.339], [6.48, 2.259, 6.547], [2.097, 9.9, 11.254], [10.131, 0.107, 7.769], [10.202, 5.732, 6.842], [7.794, 1.538, 12.86], [7.892, 6.78, 6.13], [8.597, 5.654, 7.074], [3.987, 2.076, 7.357], [8.492, 9.428, 5.892], [9.414, 5.69, 10.805], [2.407, 4.546, 12.653], [3.837, 6.369, 9.872], [9.371, 2.595, 11.139], [5.31, 1.259, 6.988], [0.48, 10.253, 5.333], [3.832, 1.922, 9.823], [3.064, 2.584, 8.555], [1.302, 10.31, 9.861], [5.167, 7.359, 11.871], [2.675, 5.5, 9.19], [3.668, 7.066, 11.311], [0.413, 5.761, 11.404], [0.262, 0.182, 19.936], [6.814, 7.886, 15.457], [1.98, 9.376, 21.814], [8.986, 7.542, 14.505], [7.332, 4.229, 17.527], [1.384, 3.049, 18.773], [8.978, 9.376, 21.812], [8.941, 9.635, 19.501], [1.751, 7.048, 19.499], [3.73, 9.05, 23.626], [5.477, 10.517, 17.78], [10.374, 7.985, 19.497], [4.09, 8.882, 15.662], [1.975, 1.404, 21.612], [3.491, 4.149, 18.48], [0.263, 5.462, 19.921], [3.749, 5.51, 19.97], [5.479, 4.124, 21.812], [7.225, 0.2, 20.044], [8.98, 4.128, 21.816], [5.494, 6.582, 19.445], [0.332, 1.66, 15.673], [3.728, 1.357, 23.566], [0.228, 6.609, 23.577], [3.73, 10.489, 22.096], [1.82, 5.501, 18.074], [7.229, 6.608, 23.572], [1.98, 4.128, 21.811], [8.616, 10.556, 15.228], [6.598, 2.361, 18.084], [3.788, 10.555, 19.917], [3.726, 9.355, 18.139], [0.232, 3.798, 23.625], [3.093, 0.717, 14.631], [5.478, 7.904, 23.202], [0.228, 10.491, 22.097], [7.885, 9.217, 14.177], [7.228, 3.798, 23.627], [9.089, 4.4, 18.504], [0.228, 9.052, 23.625], [8.976, 1.404, 21.615], [7.151, 5.442, 19.978], [5.555, 1.211, 19.445], [7.826, 5.032, 15.499], [3.883, 2.452, 19.33], [8.883, 6.474, 19.415], [1.151, 0.318, 14.485], [8.978, 7.904, 23.203], [8.98, 6.655, 21.618], [3.73, 6.608, 23.574], [5.478, 2.652, 23.202], [5.476, 1.403, 21.616], [0.228, 1.358, 23.568], [1.961, 1.214, 19.413], [7.227, 9.049, 23.626], [3.583, 7.988, 19.646], [5.476, 6.651, 21.618], [7.666, 6.357, 17.566], [8.979, 2.653, 23.201], [1.978, 7.905, 23.206], [8.348, 2.613, 16.353], [7.653, 8.048, 19.57], [0.229, 5.243, 22.103], [5.48, 9.374, 21.81], [3.73, 5.242, 22.101], [7.23, 1.357, 23.573], [7.279, 0.779, 16.689], [7.229, 5.24, 22.1], [1.978, 6.655, 21.621], [1.979, 2.653, 23.198], [7.23, 10.491, 22.099], [3.729, 3.799, 23.626], [2.885, 0.706, 11.766], [5.079, 7.642, 17.708], [2.353, 0.24, 17.784], [4.667, 6.054, 15.244], [5.068, 1.988, 12.343], [3.115, 5.196, 15.429], [7.883, 4.199, 14.177], [5.428, 4.915, 18.135], [2.877, 4.113, 14.098], [5.193, 7.515, 15.985], [3.39, 3.939, 16.557], [4.64, 9.634, 12.885], [10.012, 6.933, 16.878], [0.202, 8.504, 12.586], [1.878, 6.425, 15.289], [0.374, 4.384, 18.215], [0.818, 9.043, 15.259], [4.482, 10.226, 14.535], [1.033, 7.634, 16.248], [8.423, 6.705, 15.955], [6.136, 0.102, 14.959], [0.082, 4.116, 16.422]]}, "run_times": ["melt and quench of 2 cells with the learned potential PET-MAD, 64 runs (166 atoms): 2,776 to 7,722 s each on 4 vCPUs (AMD EPYC, Intel Xeon).", "r²SCAN relaxation, 128 runs (166 atoms): 108 to 814 s each on 16 vCPUs (AMD EPYC, Intel Xeon).", "HSE06 single point, 4 runs (166 atoms): 473 to 689 s each on 16 vCPUs (AMD EPYC)."]}